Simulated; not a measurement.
{"formula": "Ba4Ta2WO12", "space_group": "R3m", "property": "refractive index and optical absorption", "method": {"name": "r²SCAN by independent particles, moved to HSE06's gap, without excitons, local fields, phonons or spin–orbit coupling", "program": "dft", "known_error": "In our tests on 54 crystals with direct gaps over 1.2 eV, it missed the refractive index measured below the gap by 3% on average, while Abbe numbers were about a quarter too high, and absorption near the edge was often only half the measured."}, "notes": ["If p, d or f levels of W form a band edge, spin–orbit coupling mixes them, which can brighten a weak or forbidden transition, though not one that parity forbids, and can shrink the spread between polarisations.", "The onsets share the error of HSE06's gap. In our tests on 35 oxides of early transition metals to which it gave over 4 eV, HSE06's gap was always wider than the measured one, mostly an edge of absorption, by 1.0 eV on average.", "The remaining notes are on the crystal's structure and ground state.", "In a wide-gap oxide of Ti, V, Nb, Ta, Mo or W, the gap in r²SCAN is typically 0 to 15% below the measured edge of absorption, by our tests.", "With spin–orbit coupling a gap in r²SCAN is usually too narrow, so it needn't be nearer the real one than the gap without."], "caution": "Some of these results are doubtful; see the notes after them.", "values": {"refractive_index_at_long_wavelengths": 2.09, "electronic_permittivity": 4.37, "refractive_index_at_589_nm": 2.14, "refractive_index_at_589_nm_by_polarisation": {"across c": 2.17, "along c": 2.08}, "birefringence_at_long_wavelengths": 0.087, "birefringence_at_589_nm": 0.094, "abbe_number": 31, "onset_of_direct_absorption_at_1_per_μm_eV": 4.62, "onset_above_band_gap_eV": 0.27, "onset_of_direct_absorption_at_10_per_μm_eV": 4.95, "direct_absorption_at_589_nm_per_μm": 0, "efficiency_of_an_ideal_solar_cell_0.5_μm_thick_by_direct_absorption_percent": 0.0}, "structure": {"cell": {"a": 5.779, "c": 28.181}, "sites": [["Ba", "3a", 0, 0, 0], ["Ba", "3a", 0, 0, 0.1505], ["Ba", "3a", 0, 0, 0.4218], ["Ba", "3a", 0, 0, 0.5782], ["Ta", "3a", 0, 0, 0.2883], ["Ta", "3a", 0, 0, 0.7105], ["W", "3a", 0, 0, 0.8671], ["O", "9b", 0.1634, 0.8366, 0.7418], ["O", "9b", 0.1639, 0.8361, 0.3269], ["O", "9b", 0.1654, 0.8346, 0.9137], ["O", "9b", 0.1754, 0.8246, 0.5026]], "relaxed_in": "r²SCAN", "starting_structure": "a guess, made by putting other elements into another crystal's structure, and relaxing or resizing it with learned potentials"}, "ground_state": {"method": "r²SCAN", "program": "dft", "energy_above_hull_meV_per_atom": 0, "magnetic_order": "none"}, "notes_on_the_results": {"notes": ["Every transition is moved up by 0.97 eV, which makes the least direct gap 4.35 eV, as in HSE06. That is also its band gap.", "The transition across r²SCAN's least direct gap, at Γ, is forbidden or nearly so: its Kane energy 2|p|²/m is under 0.01 eV. The first transition at that point whose mean Kane energy is 1 eV or more lies 0.58 eV higher.", "Some polarisation reaches 1 per μm at 4.58 eV, and at 4.72 eV all of them do, a spread of 0.14 eV. By axis, it is first reached at 4.58 eV across c and 4.72 eV along c. In between, the strongest absorption falls back to 1.1 per μm, at 4.71 eV.", "Up to 11 eV, the mean ε₂, smoothed, has peaks of 5.6 at 7.1 eV and 5.6 at 9.8 eV.", "Spin–orbit coupling, which is left out, narrows the least direct gap by 0.09 eV, and may move the onsets by as much."]}, "run_times": {"this_property": ["HSE06 single point with band energies (19 atoms, 25 k-points, bands at 4 k-points): 37 s on 16 vCPUs (AMD EPYC).", "r²SCAN single point with independent-particle optics, 2 runs (19 atoms, 64 k-points): 27 s (1 k-point for the optics, 66 empty bands) and 14 min (93 empty bands) on 4 vCPUs (AMD EPYC).", "Together these used 67 vCPU-minutes."]}}